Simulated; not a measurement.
{"formula": "Mg3BiSb", "space_group": "P-1", "property": "band gap", "method": {"name": "HSE06, without phonons or spin–orbit coupling, but for the values that name the coupling", "program": "dft", "known_error": "In our tests on 56 compounds of Tl, Pb or Bi, HSE06 without spin–orbit coupling missed the measured gap by 0.5 eV on average, and was usually too wide."}, "notes": ["The change that spin–orbit coupling makes to the gap is from HSE06 made self-consistent with it.", "In our tests on 16 gaps under 4 eV, HSE06 with the coupling was 0.2 eV narrower than measured on average, and it can be 1 eV narrower in an ionic crystal.", "Coordinates of k are in the reciprocal axes of the conventional cell.", "The remaining notes are on the crystal's structure and ground state.", "The ground state's two gaps alone don't show whether spin–orbit coupling has inverted the bands."], "caution": "The crystal's structure or ground state is in some doubt; see the notes after the results.", "values": {"band_gap_eV": 1.24, "gap_type": "indirect", "valence_top_at": "zone-boundary point k = (0, 0.5, 0)", "conduction_bottom_at": "Γ", "least_direct_gap_eV": 1.31, "least_direct_gap_at": "zone-boundary point k = (0, 0.5, 0)", "band_gap_with_spin_orbit_eV": 0.91, "gap_type_with_spin_orbit": "direct, or nearly so", "least_direct_gap_with_spin_orbit_eV": 0.91}, "structure": {"cell": {"a": 4.665, "b": 8.217, "c": 8.301, "alpha": 98.52, "beta": 90, "gamma": 106.22}, "sites": [["Mg", "2i", 0.0633, 0.1175, 0.2058], ["Mg", "2i", 0.1855, 0.3672, 0.5774], ["Mg", "2i", 0.3106, 0.6279, 0.9344], ["Bi", "2i", 0.1276, 0.2456, 0.8872], ["Sb", "2i", 0.3662, 0.7381, 0.6186]], "relaxed_in": "r²SCAN+rVV10", "starting_structure": "a calculated one from the Alexandria database"}, "ground_state": {"method": "r²SCAN+rVV10", "program": "dft", "energy_above_hull_meV_per_atom": 20, "band_gap_eV": 1.12, "band_gap_with_spin_orbit_eV": 0.83, "magnetic_order": "none"}, "notes_on_the_results": {"notes": ["The remaining notes are on the crystal's structure and ground state.", "Another structure of this formula, one from the Materials Project in space group P3m1, lies 14 meV per atom below the crystal."]}, "run_times": {"this_property": ["HSE06 single point with band energies (10 atoms, 72 k-points, bands at 2 k-points): 20 s on 32 vCPUs (AMD EPYC).", "HSE06 single point with band energies, 2 runs (10 atoms): 12 s (12 k-points, bands at 2 k-points) and 19 s (32 k-points, bands at 3 k-points) on 16 vCPUs (AMD EPYC).", "HSE06+SOC single point with band energies (10 atoms, 32 k-points, bands at 1 k-point): 69 s on 32 vCPUs (AMD EPYC).", "Together these used 56 vCPU-minutes."]}}